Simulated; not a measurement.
{"formula": "C8H12Cl4N4Sn", "space_group": "P2_1/c", "property": "relaxed structure and formation energy", "method": {"name": "r²SCAN+rVV10", "program": "dft", "known_error": "On molecular and organic crystals with hydrogen in our tests, none with a Hubbard U, it put 14 formation energies 0.1 eV per atom below their measured enthalpies, and made volumes 5% too small, on average. Its competing phases and elements may have used any of our builds. Put on one zero, their energies agreed within 0.13 meV per atom in nine of ten, but about one magnetic run in fifty ended in another state."}, "notes": ["The values with spin–orbit coupling rest on a further run, with no atom moved. All the others leave it out.", "The hull is built from a list of measured and predicted phases of these elements, in the same method. Most of those were relaxed by a learned potential and then loosely by DFT, which in a few left the potential's cell as it was.", "The formation energy leaves out zero-point energy, which matters with so much hydrogen, and in our tests those of compounds rich in N–H bonds lay 0.06 to 0.19 eV per atom below their measured enthalpies.", "The cohesive energy is relative to free atoms, and not to free molecules.", "An organic compound can lie far above the hull and still keep, since its bonds change only over high barriers.", "The groups are judged by their atoms' distances, and leave out bonds to metals.", "A label such as C1 counts that element's sites, in the structure's order.", "Our list of phases has no other structure of this formula, so none was compared.", "In a crystal of molecules, the gap in r²SCAN+rVV10 was typically 35 to 45% narrower than by G₀W₀ in our tests."], "values": {"formation_energy_eV_per_atom": -0.224, "energy_above_hull_meV_per_atom": 279, "cohesive_energy_eV_per_atom": 4.28, "band_gap_eV": 4.18, "gap_is_direct": false, "least_direct_gap_eV": 4.3, "density_g_per_cm3": 2.12, "volume_Å3_per_atom": 11.46, "magnetic_order": "none", "formation_energy_with_spin_orbit_eV_per_atom": -0.224, "band_gap_with_spin_orbit_eV": 4.18, "least_direct_gap_with_spin_orbit_eV": 4.3, "covalent_groups_of_non_metals_per_formula_unit": {"C3H3ClN2": 2, "CH3": 2}, "dimensions_of_bonding": 0, "is_polar": false, "nearest_neighbours_Å": {"N–H": 1.02, "C–H": 1.08, "C–N": 1.32, "C–Cl": 1.69, "Sn–C": 2.13, "H–Cl": 2.5}, "neighbours": {"Sn": "2 C at 2.13 Å (180° apart), 2 N at 2.36 Å and 2 Cl at 2.60 Å [SnC₂N₂Cl₂ octahedron]", "C1": "2 N at 1.32 and 1.34 Å (111° apart) and 1 Cl at 1.69 Å", "C2": "3 H at 1.09 Å and 1 Sn at 2.13 Å", "C3 and C4": "1 H at 1.08 Å, 1 C at 1.36 Å and 1 N at 1.37 to 1.38 Å (C–C–N 106 to 109°)", "N1": "2 C at 1.32 and 1.38 Å (106° apart) and 1 Sn at 2.36 Å", "N2": "1 H at 1.02 Å and 2 C at 1.34 and 1.37 Å (C–N–C 107°)", "H1": "1 N at 1.02 Å, facing 1 Cl at 2.50 Å (N–H···Cl 133°)", "H2, H3, H4, H5 and H6": "1 C at 1.08 to 1.09 Å", "Cl1": "2 H at 2.50 and 2.56 Å (bonded to other atoms) and 1 Sn at 2.60 Å", "Cl2": "1 C at 1.69 Å"}, "lowest_mixture_of_other_formulas": [{"formula": "NH4Cl", "space_group": "P-43m", "share_of_atoms": 0.621, "formation_energy_eV_per_atom": -0.706, "structure_is_from": "the Materials Project"}, {"formula": "C", "share_of_atoms": 0.276}, {"formula": "SnCl2", "space_group": "Pnma", "share_of_atoms": 0.052, "formation_energy_eV_per_atom": -1.218, "structure_is_from": "the Materials Project"}, {"formula": "N2", "space_group": "P4_2/mnm", "share_of_atoms": 0.035, "formation_energy_eV_per_atom": -0.047, "structure_is_from": "the Materials Project"}, {"formula": "Sn", "share_of_atoms": 0.017}], "energy_above_that_mixture_meV_per_atom": 279}, "structure": {"cell": {"a": 7.044, "b": 14.189, "c": 7.168, "beta": 111.86}, "sites": [["Sn", "2a", 0, 0, 0], ["C", "4e", 0.0182, 0.2382, 0.9953], ["C", "4e", 0.2723, 0.0233, 0.2562], ["C", "4e", 0.2879, 0.6905, 0.5561], ["C", "4e", 0.2932, 0.7133, 0.0617], ["N", "4e", 0.0908, 0.6607, 0.5201], ["N", "4e", 0.0975, 0.6843, 0.0285], ["H", "4e", 0.0479, 0.6163, 0.0194], ["H", "4e", 0.2518, 0.0865, 0.3326], ["H", "4e", 0.2934, 0.5367, 0.8566], ["H", "4e", 0.4156, 0.6634, 0.0886], ["H", "4e", 0.4022, 0.0301, 0.2096], ["H", "4e", 0.4095, 0.6406, 0.5756], ["Cl", "4e", 0.1978, 0.0211, 0.761], ["Cl", "4e", 0.2711, 0.2426, 0.0397]], "relaxed_in": "r²SCAN+rVV10", "before_relaxation": {"source": "a measured one from the Crystallography Open Database", "space_group": "P2_1/c", "cell": {"a": 7.188, "b": 14.318, "c": 7.408, "beta": 112.59}, "sites": [["Sn", "2a", 0, 0, 0], ["C", "4e", 0.0186, 0.2386, 0.996], ["C", "4e", 0.272, 0.0221, 0.249], ["C", "4e", 0.2801, 0.6906, 0.5474], ["C", "4e", 0.2855, 0.7137, 0.0515], ["N", "4e", 0.0867, 0.6612, 0.5198], ["N", "4e", 0.0962, 0.6852, 0.0286], ["H", "4e", 0.051, 0.631, 0.025], ["H", "4e", 0.261, 0.08, 0.34], ["H", "4e", 0.308, 0.541, 0.834], ["H", "4e", 0.387, 0.671, 0.059], ["H", "4e", 0.389, 0.037, 0.195], ["H", "4e", 0.392, 0.646, 0.564], ["Cl", "4e", 0.1903, 0.0193, 0.7679], ["Cl", "4e", 0.2642, 0.2445, 0.0273]]}}, "measured": ["Measured at an unlisted temperature: a = 7.188 Å, b = 14.318 Å, c = 7.408 Å and β = 112.59° (Casellato et al., Acta Crystallographica C, 1992; COD 2000348). The relaxed volume is 5.5% smaller. In the measured cell, the relaxed fractional coordinates put every atom but H within 0.10 Å of its measured place, and every H within 0.26 Å. A measured place of H is often rough, above all where it was found with X-rays, which hardly see H and put it too near the atom that it is bonded to."], "notes_on_the_results": {"notes": ["DFT reaches this structure both by itself and after a learned potential has taken the relaxation's first steps. No distortion of lower symmetry was looked for, except any that an order of spins or orbitals brings, so the crystal may be unstable against one.", "Its volume ends 6% smaller than in the measured structure from which it began. The calculation leaves out thermal and zero-point expansion.", "The strongest bonds, judged by their lengths, form separate SnC₈N₄H₁₂Cl₄ groups, and the shortest contact between those is H–H at 2.38 Å. Between atoms other than H it is N–Cl at 3.28 Å.", "The formation energy is relative to grey Sn, graphite, N₂ molecules, H₂ molecules and Cl₂ molecules.", "No moments survive from a start with parallel spins.", "The band gap is indirect, from Γ to a point near k = (0.34, 0, 0.03). The least direct gap lies at Γ. Here k is in the reciprocal axes of the conventional cell."]}, "run_times": {"relaxation_and_ground_state": ["The learned potential PET-MAD, first guess at the structure, which DFT may not use (58 atoms): 30 s on 4 vCPUs (Intel Xeon).", "r²SCAN+rVV10 single point, 3 runs (58 atoms): from 12 s (12 k-points) to 24 s (18 k-points, spin-polarised) on 16 vCPUs (Intel Xeon), summing to 51 s.", "r²SCAN+rVV10 relaxation, 4 runs (58 atoms): from 15 s (12 k-points, 4 steps) to 37 s (12 k-points, 9 steps) on 16 vCPUs, summing to 1.9 min.", "r²SCAN+rVV10 single point with band energies, 3 runs (58 atoms, 18 k-points): from 17 s (bands at 15 k-points) to 41 s (bands at 58 k-points) on 16 vCPUs (Intel Xeon), summing to 78 s.", "r²SCAN+rVV10+SOC single point with band energies (58 atoms, 12 k-points, bands at 13 k-points): 37 s on 16 vCPUs (Intel Xeon).", "Together these used 76 vCPU-minutes."]}}